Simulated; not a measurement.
{"material": "amorphous SiO₂/largely crystalline HfO₂ with an oxide layer of Ce, at 10.9×10¹⁴ cations/cm²", "family": "thinner and thicker dipole layers between amorphous silica and largely crystalline hafnia", "design": {"dopant": "Ce", "codopant": null, "share": 50, "cations": 12}, "added_cations_1e14_per_cm2": {"Ce": 10.88}, "method": "Learned potentials made this structure. NEP89 quenched the two films, and PET-MAD relaxed them, and then, with every mass set to 25 u, melted the middle of the stack at 5000 K, held it at 3200 K for 4.5 ps, cooled it to 1400 K in 9 ps and then to 100 K, and relaxed it. r²SCAN at 500 eV (PAW, Γ point, dipole correction) then relaxed it for up to 12 steps, towards 0.12 eV/Å. Atoms tagged 0 stayed where the potentials put them, and those tagged 2 moved as one body. The undoped stacks' and crystalline oxides' values were calculated beforehand in the DFT code, with the same PAW files. A threshold shift is the vacuum step of a blank, which is the same stack with a layer of HfO₂, less this stack's. The blank's layer has as many cations as this one. What HSE06 adds to the blank is taken from a blank with eight. No cell was tested for whether bonds still join the silica to the hafnia.", "check_against_measurements": "At this dose the method failed its check. With La, Al and Y, mean shifts from the blank were 0.37 V off, where predicting no shift gives 0.29, though the three came out in the measured order. From the stack with no layer, which wasn't the check's zero, they were 0.20 V off. The measured values were interpolated or scaled from other doses, and the other elements and quantities are unchecked at this one. No measured shift was compared for Ce.", "limits": "There is no silicon channel, gate metal or fixed charge, and the layer was put at the interface by hand. The potentials have no explicit long-range electrostatics. PET-MAD's energies favour large dipoles more than r²SCAN's do, so it probably exaggerates differences between layers. The slab's free faces can set its gap. The melt's height is fixed by an assumed volume for each oxide, which the added thickness mostly repeats.", "note": "This is one small glass. Its step scatters from glass to glass by 0.6 to 1.2 V, depending on the layer, so only the mean of many is a prediction. A state's shares are as the DFT code divides it among the atoms, and another division would give other shares.", "zero_of_the_shifts": "The blank only adds HfO₂ to HfO₂, which should shift nothing, yet its vacuum step lies 0.41 ± 0.05 V from that of the stack with no layer, for an unknown cause. So the zero of these shifts is unsure by about that much, and those from the blank were mostly more negative than the measured ones.", "threshold_shift_of_all_cells_V": {"mean": -0.742, "standard_error": 0.063, "cells": 125, "mean_from_the_stack_with_no_layer": -0.341}, "r2SCAN": {"vacuum_step_hafnia_less_silica_eV": -0.746, "slab_gap_eV": 1.454, "highest_filled_state_shares": {"O": 0.95, "Si": 0.0, "Hf": 0.05, "Ce": 0.0}, "lowest_empty_state_shares": {"O": 0.04, "Si": 0.0, "Hf": 0.0, "Ce": 0.96}, "threshold_shift_V": -0.322, "largest_force_left_eV_per_angstrom": 0.422, "dopants": {"Ce": {"effective_coordination_number": 5.35, "oxygen_bond_angstrom": 2.248, "share_of_its_oxygens_on_Si": 0.21, "share_of_its_oxygens_on_Hf": 0.57}}, "Si_O_Si_bridges": 43, "oxygens_on_one_Si": 10, "O_O_bonds": 0}, "structure_from_the_learned_potentials": {"cell_angstrom": [10.5, 10.5, 31.0], "elements": "O O Si O Si O Si O O O O Si O Si O O Si O O O O O O Si O O O O Si O O O Si Si Si O O Si O O Si O Si O O Si Si O O Si O Si Si O Si Si O O O O O O O O O O O Si O O Si Si Hf O O Hf O Hf Hf O O O O O O Hf O Hf O O O O O Hf Hf O Hf Hf O O Hf Hf O O Hf Hf Hf O O Hf O Hf O O O O O O Hf Hf O O O Hf O Hf O O O O O O O O O O O O Hf O O O Hf Hf O O O O O O O O Ce O O Ce O O O Ce O O Ce O Ce Ce O O O Ce O Ce Ce Ce O O Ce O O Ce", "tags": "111000110001001010101111110011110111101001001100010100001011100110110101222222112212222211212222122111211211212111222212121211211121111121121121111111111111111111111111111111111111", "positions_angstrom": [[7.01, 2.6, 10.376], [3.42, 7.619, 11.522], [0.382, 6.186, 10.777], [10.055, 2.446, 9.032], [4.059, 4.326, 6.082], [10.076, 6.903, 7.874], [3.141, 6.042, 11.379], [1.956, 8.912, 15.319], [9.13, 8.247, 5.995], [6.52, 6.773, 7.837], [8.006, 0.011, 5.927], [4.32, 8.763, 10.712], [5.602, 4.932, 6.016], [1.937, 6.441, 5.774], [1.043, 7.356, 9.842], [5.473, 0.71, 6.664], [8.955, 6.161, 12.991], [7.048, 4.171, 8.069], [8.967, 9.639, 12.478], [9.766, 10.467, 7.78], [9.041, 1.788, 13.094], [5.484, 7.987, 9.886], [3.451, 9.559, 9.569], [3.443, 0.693, 9.514], [4.813, 3.615, 9.527], [9.677, 6.747, 11.662], [3.003, 5.303, 5.236], [2.064, 6.485, 7.399], [9.82, 0.361, 13.297], [7.351, 3.358, 14.376], [2.048, 3.483, 9.382], [9.649, 6.792, 14.302], [3.913, 1.186, 6.508], [8.251, 9.737, 10.968], [6.426, 3.903, 9.576], [6.891, 0.053, 11.251], [1.589, 5.72, 11.787], [9.46, 9.825, 6.29], [7.382, 6.565, 13.148], [7.665, 1.368, 8.122], [1.809, 9.397, 6.032], [7.983, 8.371, 10.05], [6.841, 5.403, 7.014], [6.835, 9.361, 8.041], [9.877, 10.493, 14.855], [0.512, 3.389, 9.914], [6.793, 7.977, 8.896], [0.389, 10.054, 5.506], [3.007, 0.001, 5.799], [6.064, 1.435, 11.099], [3.948, 2.685, 5.79], [3.413, 4.289, 9.106], [1.074, 7.456, 8.235], [0.328, 6.162, 5.469], [9.141, 1.09, 8.796], [9.542, 6.713, 6.347], [3.338, 5.724, 9.818], [3.537, 4.511, 7.563], [4.926, 1.109, 9.991], [4.143, 0.253, 14.731], [10.418, 4.899, 9.914], [3.166, 1.264, 7.954], [1.465, 8.93, 7.594], [0.546, 2.804, 11.406], [4.574, 9.65, 12.03], [2.218, 7.992, 5.27], [9.194, 0.302, 10.199], [8.884, 3.226, 13.836], [8.254, 5.712, 6.234], [2.399, 1.168, 10.657], [6.946, 0.243, 7.17], [1.646, 1.749, 11.991], [9.868, 8.745, 25.327], [2.864, 2.247, 23.758], [8.113, 4.651, 25.753], [8.116, 0.837, 24.238], [9.862, 2.25, 23.755], [4.615, 0.837, 24.241], [8.064, 4.958, 20.641], [1.085, 6.365, 21.999], [2.864, 7.495, 23.741], [1.116, 9.889, 25.759], [8.113, 1.038, 22.111], [8.119, 9.894, 25.759], [9.866, 4.968, 23.939], [6.366, 8.746, 25.331], [6.364, 10.222, 23.949], [1.117, 6.083, 24.221], [8.094, 6.324, 22.149], [4.628, 8.814, 21.693], [4.612, 9.893, 25.764], [9.529, 2.164, 17.123], [9.871, 7.496, 23.739], [2.866, 3.501, 25.339], [6.365, 3.504, 25.334], [8.114, 2.208, 25.71], [2.883, 2.445, 21.626], [9.864, 3.502, 25.337], [9.867, 10.222, 23.943], [2.781, 9.056, 19.905], [10.222, 4.153, 16.818], [4.686, 5.067, 20.262], [4.617, 2.206, 25.715], [6.606, 1.142, 20.075], [6.366, 7.711, 21.584], [1.116, 0.836, 24.237], [9.893, 7.705, 21.626], [10.36, 6.158, 17.514], [1.116, 7.447, 25.697], [1.085, 10.319, 20.152], [1.116, 4.645, 25.755], [9.887, 0.135, 16.929], [9.594, 6.318, 20.096], [6.525, 3.72, 19.992], [6.366, 4.969, 23.933], [8.118, 7.453, 25.692], [6.361, 2.248, 23.754], [2.868, 4.966, 23.941], [2.843, 7.713, 21.534], [8.116, 6.086, 24.219], [6.995, 10.415, 15.089], [4.617, 4.65, 25.755], [1.113, 3.586, 21.634], [2.865, 8.744, 25.329], [8.146, 8.827, 21.895], [9.868, 2.409, 21.649], [1.111, 2.202, 25.712], [9.828, 1.016, 20.201], [6.212, 2.701, 16.841], [6.49, 6.277, 20.08], [6.368, 7.499, 23.74], [6.647, 5.123, 10.616], [2.667, 1.198, 20.029], [8.084, 3.573, 22.082], [3.09, 3.716, 19.924], [8.904, 4.516, 12.773], [4.619, 7.452, 25.692], [4.671, 3.644, 21.784], [6.346, 2.42, 21.675], [2.866, 10.22, 23.945], [1.188, 3.664, 18.116], [4.667, 6.326, 22.016], [4.616, 6.085, 24.22], [8.164, 10.23, 20.401], [5.452, 8.032, 14.619], [0.823, 0.502, 12.668], [1.066, 8.879, 21.696], [2.516, 2.576, 13.062], [9.751, 8.909, 19.848], [4.071, 5.11, 12.292], [5.651, 2.142, 12.506], [4.506, 0.894, 18.135], [7.476, 8.464, 14.84], [6.567, 8.968, 19.891], [1.36, 5.019, 15.77], [2.799, 4.39, 14.285], [4.745, 4.822, 18.123], [1.125, 1.092, 22.079], [7.177, 7.044, 16.668], [4.614, 10.265, 19.947], [4.611, 1.122, 22.01], [0.927, 0.034, 18.099], [0.939, 7.216, 15.613], [3.444, 2.876, 15.898], [3.643, 8.789, 13.894], [8.67, 7.388, 18.177], [8.208, 4.516, 17.562], [9.466, 8.586, 16.628], [8.272, 0.107, 18.185], [7.714, 2.314, 18.302], [9.531, 3.682, 19.98], [5.544, 1.607, 14.854], [1.112, 4.98, 19.951], [3.196, 2.517, 17.912], [5.092, 4.591, 14.642], [10.005, 3.524, 14.916], [6.218, 4.591, 12.685], [2.679, 6.654, 14.26], [2.971, 6.297, 20.06], [6.134, 4.948, 16.604]]}, "structure_after_r2SCAN": {"cell_angstrom": [10.5, 10.5, 31.0], "elements": "O O Si O Si O Si O O O O Si O Si O O Si O O O O O O Si O O O O Si O O O Si Si Si O O Si O O Si O Si O O Si Si O O Si O Si Si O Si Si O O O O O O O O O O O Si O O Si Si Hf O O Hf O Hf Hf O O O O O O Hf O Hf O O O O O Hf Hf O Hf Hf O O Hf Hf O O Hf Hf Hf O O Hf O Hf O O O O O O Hf Hf O O O Hf O Hf O O O O O O O O O O O O Hf O O O Hf Hf O O O O O O O O Ce O O Ce O O O Ce O O Ce O Ce Ce O O O Ce O Ce Ce Ce O O Ce O O Ce", "tags": "111000110001001010101111110011110111101001001100010100001011100110110101222222112212222211212222122111211211212111222212121211211121111121121121111111111111111111111111111111111111", "positions_angstrom": [[6.993, 2.577, 10.372], [3.554, 7.471, 11.61], [0.425, 6.149, 10.723], [10.055, 2.446, 9.032], [4.059, 4.326, 6.082], [10.076, 6.903, 7.874], [3.141, 5.922, 11.418], [1.764, 8.586, 15.292], [9.13, 8.247, 5.995], [6.52, 6.773, 7.837], [8.006, 0.011, 5.927], [4.368, 8.697, 10.817], [5.602, 4.932, 6.016], [1.937, 6.441, 5.774], [1.06, 7.364, 9.841], [5.473, 0.71, 6.664], [9.01, 5.865, 12.808], [7.048, 4.171, 8.069], [8.932, 9.399, 12.333], [9.766, 10.467, 7.78], [9.009, 1.47, 13.021], [5.549, 7.973, 9.962], [3.507, 9.45, 9.629], [3.436, 0.58, 9.461], [4.836, 3.608, 9.526], [9.598, 6.59, 11.491], [3.003, 5.303, 5.236], [2.064, 6.485, 7.399], [9.813, 0.045, 13.163], [7.367, 3.144, 14.136], [2.112, 3.353, 9.378], [9.783, 6.42, 14.09], [3.913, 1.186, 6.508], [8.243, 9.658, 10.863], [6.44, 3.889, 9.548], [6.872, -0.028, 11.144], [1.568, 5.768, 11.836], [9.46, 9.825, 6.29], [7.467, 6.286, 13.092], [7.665, 1.368, 8.122], [1.809, 9.397, 6.032], [8.042, 8.31, 9.951], [6.841, 5.403, 7.014], [6.835, 9.361, 8.041], [9.904, 9.966, 14.647], [0.581, 3.306, 9.923], [6.793, 7.977, 8.896], [0.389, 10.054, 5.506], [3.007, 0.001, 5.799], [6.05, 1.361, 11.004], [3.948, 2.685, 5.79], [3.42, 4.241, 9.102], [1.074, 7.456, 8.235], [0.328, 6.162, 5.469], [9.141, 1.09, 8.796], [9.542, 6.713, 6.347], [3.265, 5.661, 9.836], [3.537, 4.511, 7.563], [4.905, 1.06, 9.917], [4.142, -0.29, 15.219], [10.568, 4.836, 9.862], [3.166, 1.264, 7.954], [1.465, 8.93, 7.594], [0.642, 2.71, 11.425], [4.569, 9.572, 12.165], [2.218, 7.992, 5.27], [9.183, 0.283, 10.187], [8.904, 2.958, 13.654], [8.254, 5.712, 6.234], [2.319, 1.0, 10.531], [6.946, 0.243, 7.17], [1.656, 1.517, 11.918], [10.652, 7.626, 24.901], [3.648, 1.129, 23.332], [8.897, 3.533, 25.328], [8.901, -0.282, 23.813], [10.646, 1.131, 23.33], [5.399, -0.282, 23.816], [8.83, 3.86, 20.031], [1.855, 5.271, 21.577], [3.649, 6.376, 23.316], [1.9, 8.77, 25.333], [8.884, -0.025, 21.72], [8.903, 8.775, 25.334], [10.65, 3.849, 23.513], [7.151, 7.627, 24.905], [7.149, 9.103, 23.524], [1.902, 4.964, 23.796], [8.853, 5.182, 21.683], [5.437, 7.72, 21.216], [5.397, 8.774, 25.339], [10.017, 1.269, 16.806], [10.655, 6.377, 23.313], [3.651, 2.382, 24.914], [7.15, 2.385, 24.909], [8.898, 1.089, 25.285], [3.697, 1.38, 21.214], [10.648, 2.383, 24.912], [10.652, 9.103, 23.517], [3.521, 8.01, 19.492], [10.597, 3.28, 16.704], [5.438, 3.997, 19.872], [5.402, 1.087, 25.289], [7.36, 0.046, 19.716], [7.182, 6.601, 21.186], [1.9, -0.282, 23.812], [10.667, 6.618, 21.228], [10.757, 5.37, 17.145], [1.9, 6.328, 25.272], [1.851, 9.284, 19.87], [1.9, 3.527, 25.329], [10.643, -0.712, 16.549], [10.336, 5.334, 19.668], [7.16, 2.628, 19.563], [7.15, 3.85, 23.508], [8.903, 6.334, 25.267], [7.145, 1.129, 23.329], [3.652, 3.847, 23.515], [3.626, 6.656, 21.134], [8.901, 4.967, 23.794], [7.198, 10.094, 15.162], [5.402, 3.531, 25.33], [1.95, 2.488, 21.281], [3.65, 7.625, 24.904], [8.94, 7.748, 21.495], [10.658, 1.404, 21.247], [1.896, 1.084, 25.286], [10.624, -0.007, 19.844], [6.728, 2.035, 16.355], [7.266, 5.254, 19.631], [7.152, 6.38, 23.315], [6.711, 5.116, 10.556], [3.47, 0.096, 19.637], [8.849, 2.486, 21.52], [3.867, 2.61, 19.436], [9.003, 4.226, 12.577], [5.404, 6.334, 25.267], [5.406, 2.562, 21.426], [7.102, 1.371, 21.269], [3.65, 9.102, 23.52], [1.851, 2.724, 17.644], [5.467, 5.238, 21.598], [5.401, 4.966, 23.794], [8.973, 9.245, 20.063], [5.715, 7.832, 14.591], [0.784, 0.267, 12.519], [1.85, 7.794, 21.336], [2.663, 2.107, 13.014], [10.563, 7.937, 19.462], [4.018, 4.84, 12.21], [5.617, 1.984, 12.434], [5.419, 0.127, 17.844], [7.706, 8.022, 14.84], [7.457, 7.878, 19.449], [1.617, 4.248, 15.425], [3.2, 3.837, 14.259], [5.45, 4.224, 17.795], [1.931, -0.027, 21.652], [7.62, 6.389, 16.423], [5.398, 9.206, 19.559], [5.395, 0.009, 21.572], [1.774, -0.507, 17.734], [1.09, 6.53, 15.38], [4.116, 2.3, 15.632], [3.696, 8.482, 14.059], [9.147, 6.556, 18.005], [8.752, 3.716, 17.626], [9.961, 7.828, 16.431], [8.972, -0.856, 17.853], [7.92, 1.069, 17.699], [10.483, 2.724, 19.609], [5.706, 1.022, 14.594], [1.919, 3.921, 19.61], [3.5, 1.164, 17.5], [5.318, 4.575, 14.515], [9.908, 3.186, 14.846], [6.239, 4.435, 12.555], [2.965, 6.366, 14.346], [3.727, 5.248, 19.694], [6.72, 4.276, 16.285]]}, "run_times": ["melt and quench of 2 cells with the learned potential PET-MAD, 64 runs (180 atoms): 2,544 to 5,465 s each on 4 vCPUs (AMD EPYC, Intel Xeon).", "r²SCAN relaxation, 127 runs (180 atoms): 558 to 12,392 s each on 16 vCPUs (AMD EPYC, Intel Xeon).", "HSE06 single point, 4 runs (180 atoms): 775 to 987 s each on 16 vCPUs (AMD EPYC, Intel Xeon)."]}